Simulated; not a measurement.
{"material": "amorphous SiO₂/largely crystalline HfO₂ with an oxide layer of 50% Al and 50% Ta", "family": "dipole layers between amorphous silica and largely crystalline hafnia", "design": {"dopant": "Ta", "codopant": "Al", "share": 50}, "added_cations_1e14_per_cm2": {"Al": 3.63, "Ta": 3.63}, "method": "Learned potentials made this structure. NEP89 quenched the two films, and PET-MAD relaxed them, and then, with every mass set to 25 u, melted the middle of the stack at 5000 K, held it at 3200 K for 4.5 ps, cooled it to 1400 K in 9 ps and then to 100 K, and relaxed it. r²SCAN at 500 eV (PAW, Γ point, dipole correction) then relaxed it for up to 12 steps, towards 0.12 eV/Å. Atoms tagged 0 stayed where the potentials put them, and those tagged 2 moved as one body. The undoped stacks' and crystalline oxides' values were calculated beforehand in the DFT code, with the same PAW files. A threshold shift is the vacuum step of a blank, which is the same stack with a layer of HfO₂, less this stack's.", "check_against_measurements": "This method missed its check: for six elements, differences between mean shifts were 0.32 V off, where 0.25 was allowed and predicting no change gives 0.44. That supports a large change's direction, and not its size. The other quantities are unchecked. Measured with Al alone, in other stacks: +40 mV for each 10¹⁴/cm² (Suarez-Segovia et al., IEEE Electron Device Letters), and +0.12 V for 0.56 nm of its oxide (Zheng et al., IEEE Transactions on Electron Devices, 2022).", "limits": "There is no silicon channel, gate metal or fixed charge, and the layer was put at the interface by hand. The potentials have no explicit long-range electrostatics. PET-MAD's energies favour large dipoles more than r²SCAN's do, so it probably exaggerates differences between layers. The slab's free faces can set its gap. The melt's height is fixed by an assumed volume for each oxide, which the added thickness mostly repeats.", "note": "This is one small glass. Its step scatters from glass to glass by 0.6 to 1.2 V, depending on the layer, so only the mean of many is a prediction. A state's shares are as the DFT code divides it among the atoms, and another division would give other shares.", "zero_of_the_shifts": "The blank only adds HfO₂ to HfO₂, which should shift nothing, yet its vacuum step lies 0.26 ± 0.05 V from that of the stack with no layer, for an unknown cause. So the zero of these shifts is unsure by about that much, and those from the blank were mostly more negative than the measured ones.", "threshold_shift_of_all_cells_V": {"mean": 0.101, "standard_error": 0.066, "cells": 125, "mean_from_the_stack_with_no_layer": 0.368}, "r2SCAN": {"vacuum_step_hafnia_less_silica_eV": -2.267, "slab_gap_eV": 3.358, "highest_filled_state_shares": {"O": 0.95, "Si": 0.02, "Hf": 0.02, "Ta": 0.0, "Al": 0.02}, "lowest_empty_state_shares": {"O": 0.36, "Si": 0.0, "Hf": 0.07, "Ta": 0.56, "Al": 0.0}, "threshold_shift_V": 0.675, "largest_force_left_eV_per_angstrom": 0.101, "dopants": {"Al": {"effective_coordination_number": 4.52, "oxygen_bond_angstrom": 1.82, "share_of_its_oxygens_on_Si": 0.16, "share_of_its_oxygens_on_Hf": 0.79}, "Ta": {"effective_coordination_number": 4.82, "oxygen_bond_angstrom": 1.924, "share_of_its_oxygens_on_Si": 0.29, "share_of_its_oxygens_on_Hf": 0.53}}, "Si_O_Si_bridges": 42, "oxygens_on_one_Si": 12, "O_O_bonds": 0}, "structure_from_the_learned_potentials": {"cell_angstrom": [10.5, 10.5, 29.0], "elements": "O O O Si O O Si O O Si Si Si O O Si Si O Si O Si O Si Si Si O O Si O Si O O O Si Si O O Si O O Si O O Si O O O O O O O O O O Si O Si Si O O Si O O O O O O O O Si O O O O O O O Hf Hf Hf Hf Hf Hf O Hf O Hf O O O O Hf O Hf O O O Hf O O Hf O O O O O O Hf Hf O O O O Hf Hf O O O O O O O O O O Hf O O O O O Hf Hf Hf Hf O Hf O Hf O O O O O Hf O O Ta O O O Al O Ta O Ta O O Al Al O O O Ta O O O Al O", "tags": "100100001000001110111101111100100010100001000010111100110001100001110101211222212111111212221122221122111111212121212111212221212211222212121221111111111111111111111111", "positions_angstrom": [[0.164, 10.461, 11.315], [1.394, 6.51, 7.394], [8.62, 4.161, 5.136], [9.324, 6.199, 10.406], [8.257, 10.079, 8.676], [5.277, 7.773, 5.608], [3.845, 8.242, 6.176], [9.301, 0.424, 6.575], [4.732, 8.237, 10.158], [4.896, 7.31, 8.887], [1.675, 0.043, 8.762], [8.517, 4.153, 8.264], [9.757, 8.275, 7.308], [2.667, 0.768, 7.725], [7.428, 0.587, 9.778], [2.087, 3.658, 12.159], [4.339, 5.767, 13.969], [6.628, 7.547, 6.462], [4.546, 5.773, 9.443], [1.543, 0.74, 11.534], [4.383, 2.967, 10.009], [5.389, 9.14, 11.319], [4.367, 3.67, 6.179], [0.406, 7.267, 15.351], [8.397, 1.067, 10.988], [8.336, 7.072, 11.29], [4.629, 4.302, 13.278], [8.663, 9.489, 12.66], [2.022, 5.938, 6.011], [6.277, 7.185, 8.029], [6.267, 10.204, 10.489], [3.202, 4.806, 6.045], [3.911, 0.792, 6.714], [8.727, 9.536, 7.226], [6.65, 1.969, 9.304], [3.847, 7.892, 7.78], [9.301, 0.333, 12.127], [3.892, 2.138, 5.756], [4.679, 3.568, 7.768], [0.535, 7.675, 8.114], [0.061, 2.708, 6.305], [3.371, 3.291, 13.096], [7.195, 4.681, 5.807], [7.486, 8.92, 6.394], [1.434, 8.998, 8.358], [0.747, 5.16, 5.294], [9.797, 1.228, 13.401], [3.81, 9.864, 5.934], [10.354, 7.028, 9.447], [2.048, 0.381, 13.056], [9.992, 6.119, 16.166], [1.442, 2.358, 11.48], [7.202, 4.192, 7.345], [10.064, 4.243, 5.956], [6.134, 8.271, 12.411], [10.388, 5.363, 13.073], [5.148, 2.332, 8.697], [7.341, 6.294, 5.746], [0.371, 0.977, 8.561], [4.228, 4.551, 10.471], [2.369, 0.23, 10.224], [2.702, 7.331, 5.422], [9.688, 4.899, 7.407], [8.979, 2.593, 8.381], [5.714, 4.137, 5.329], [10.28, 5.436, 11.48], [2.68, 4.661, 11.01], [8.471, 5.028, 9.615], [9.943, 1.676, 7.429], [0.33, 6.791, 13.8], [5.21, 1.019, 7.71], [1.878, 7.091, 15.997], [9.954, 0.87, 23.864], [1.099, 10.04, 18.337], [8.274, 6.378, 19.457], [1.205, 3.264, 21.848], [2.957, 4.681, 22.329], [1.205, 2.018, 23.436], [8.21, 7.263, 23.439], [8.173, 8.858, 16.194], [6.457, 4.682, 22.328], [8.089, 8.326, 19.746], [3.062, 4.072, 20.172], [6.168, 0.507, 18.486], [6.059, 7.344, 19.343], [8.08, 5.766, 15.304], [0.085, 7.333, 18.898], [8.216, 8.512, 21.856], [8.633, 9.366, 18.111], [1.206, 5.791, 22.048], [9.958, 9.927, 22.342], [1.208, 8.513, 21.855], [1.216, 3.271, 19.736], [8.268, 4.265, 18.083], [9.961, 8.559, 23.818], [2.956, 8.561, 23.812], [8.206, 2.016, 23.434], [2.954, 3.314, 23.804], [7.94, 1.319, 18.946], [0.017, 0.558, 15.142], [9.955, 3.312, 23.809], [4.705, 0.543, 22.045], [9.842, 9.661, 20.232], [10.189, 1.928, 19.623], [6.458, 9.727, 20.099], [2.867, 7.401, 19.423], [6.556, 5.699, 18.268], [9.814, 5.697, 18.282], [4.708, 5.795, 22.04], [5.026, 4.194, 18.097], [6.454, 3.312, 23.8], [4.865, 6.766, 16.877], [2.954, 9.929, 22.338], [4.424, 8.491, 19.696], [2.961, 6.118, 23.857], [6.455, 4.286, 20.141], [8.208, 0.539, 22.049], [9.95, 0.924, 16.933], [6.559, 4.839, 16.208], [2.038, 2.13, 18.242], [2.956, 0.873, 23.86], [10.252, 8.766, 15.541], [1.204, 0.541, 22.051], [4.703, 3.269, 21.845], [6.456, 9.93, 22.337], [5.059, 1.837, 19.311], [6.458, 6.119, 23.856], [3.637, 2.152, 16.464], [8.212, 3.264, 21.847], [8.209, 5.792, 22.045], [8.376, 3.092, 19.71], [2.696, 0.33, 17.48], [4.704, 2.019, 23.43], [4.709, 7.265, 23.435], [9.957, 6.117, 23.861], [9.958, 4.678, 22.333], [3.807, 8.39, 14.643], [1.208, 7.264, 23.44], [6.435, 9.798, 16.717], [6.459, 8.561, 23.809], [2.94, 9.832, 20.322], [4.707, 8.517, 21.853], [6.454, 0.872, 23.858], [1.291, 8.625, 19.766], [5.204, 4.649, 11.803], [3.29, 4.629, 16.004], [3.593, 10.116, 13.953], [5.087, 0.533, 14.53], [2.193, 10.448, 15.577], [8.195, 0.064, 15.11], [9.755, 0.37, 18.638], [7.827, 7.505, 14.433], [3.701, 6.668, 15.518], [4.19, 9.836, 12.193], [5.188, 3.413, 16.311], [0.992, 2.499, 15.435], [1.128, 4.357, 13.262], [6.562, 0.561, 15.471], [4.772, 3.474, 19.881], [9.033, 4.88, 13.826], [6.307, 1.917, 16.63], [0.967, 4.386, 17.92], [2.028, 3.333, 16.636], [5.482, 3.487, 14.396], [7.782, 6.944, 17.037], [10.045, 4.473, 20.122], [7.809, 8.023, 12.634], [4.303, 9.854, 18.125]]}, "structure_after_r2SCAN": {"cell_angstrom": [10.5, 10.5, 29.0], "elements": "O O O Si O O Si O O Si Si Si O O Si Si O Si O Si O Si Si Si O O Si O Si O O O Si Si O O Si O O Si O O Si O O O O O O O O O O Si O Si Si O O Si O O O O O O O O Si O O O O O O O Hf Hf Hf Hf Hf Hf O Hf O Hf O O O O Hf O Hf O O O Hf O O Hf O O O O O O Hf Hf O O O O Hf Hf O O O O O O O O O O Hf O O O O O Hf Hf Hf Hf O Hf O Hf O O O O O Hf O O Ta O O O Al O Ta O Ta O O Al Al O O O Ta O O O Al O", "tags": "100100001000001110111101111100100010100001000010111100110001100001110101211222212111111212221122221122111111212121212111212221212211222212121221111111111111111111111111", "positions_angstrom": [[0.217, 10.515, 11.228], [1.394, 6.51, 7.394], [8.62, 4.161, 5.136], [9.397, 6.127, 10.391], [8.257, 10.079, 8.676], [5.277, 7.773, 5.608], [3.845, 8.242, 6.176], [9.301, 0.424, 6.575], [4.764, 8.208, 10.176], [4.896, 7.31, 8.887], [1.675, 0.043, 8.762], [8.517, 4.153, 8.264], [9.757, 8.275, 7.308], [2.667, 0.768, 7.725], [7.445, 0.615, 9.747], [2.256, 3.64, 12.189], [4.669, 5.742, 13.867], [6.628, 7.547, 6.462], [4.556, 5.769, 9.408], [1.631, 0.697, 11.532], [4.356, 2.939, 9.995], [5.444, 9.155, 11.282], [4.367, 3.67, 6.179], [0.589, 7.219, 15.141], [8.413, 1.098, 10.956], [8.47, 6.954, 11.376], [4.874, 4.263, 13.176], [8.768, 9.497, 12.568], [2.022, 5.938, 6.011], [6.277, 7.185, 8.029], [6.288, 10.219, 10.436], [3.202, 4.806, 6.045], [3.911, 0.792, 6.714], [8.727, 9.536, 7.226], [6.653, 1.996, 9.3], [3.847, 7.892, 7.78], [9.364, 0.371, 12.052], [3.892, 2.138, 5.756], [4.679, 3.568, 7.768], [0.535, 7.675, 8.114], [0.061, 2.708, 6.305], [3.561, 3.301, 13.104], [7.195, 4.681, 5.807], [7.486, 8.92, 6.394], [1.434, 8.998, 8.358], [0.747, 5.16, 5.294], [9.884, 1.274, 13.306], [3.81, 9.864, 5.934], [10.361, 7.026, 9.442], [2.058, 0.236, 13.062], [10.194, 6.072, 15.955], [1.635, 2.317, 11.544], [7.202, 4.192, 7.345], [10.064, 4.243, 5.956], [6.242, 8.326, 12.368], [10.527, 5.318, 12.94], [5.148, 2.332, 8.697], [7.341, 6.294, 5.746], [0.371, 0.977, 8.561], [4.295, 4.538, 10.425], [2.426, 0.198, 10.202], [2.702, 7.331, 5.422], [9.688, 4.899, 7.407], [8.979, 2.593, 8.381], [5.714, 4.137, 5.329], [10.425, 5.302, 11.349], [2.794, 4.684, 11.06], [8.47, 5.013, 9.62], [9.943, 1.676, 7.429], [0.435, 6.793, 13.583], [5.21, 1.019, 7.71], [2.077, 7.016, 15.74], [10.153, 0.814, 23.667], [1.3, 10.014, 18.179], [8.402, 6.273, 19.32], [1.404, 3.208, 21.651], [3.156, 4.625, 22.132], [1.404, 1.962, 23.239], [8.409, 7.207, 23.242], [8.377, 8.805, 16.042], [6.656, 4.626, 22.131], [8.304, 8.242, 19.563], [3.27, 4.029, 19.985], [6.402, 0.428, 18.3], [6.254, 7.314, 19.166], [8.24, 5.709, 15.151], [0.118, 7.334, 18.819], [8.415, 8.456, 21.659], [8.794, 9.346, 17.953], [1.405, 5.735, 21.852], [10.156, 9.871, 22.145], [1.407, 8.457, 21.658], [1.398, 3.289, 19.535], [8.466, 4.205, 17.881], [10.16, 8.503, 23.621], [3.155, 8.505, 23.615], [8.405, 1.96, 23.237], [3.153, 3.258, 23.607], [8.149, 1.285, 18.786], [0.197, 0.536, 14.983], [10.154, 3.256, 23.612], [4.904, 0.487, 21.848], [10.04, 9.669, 20.053], [10.394, 1.924, 19.44], [6.674, 9.673, 19.924], [3.025, 7.372, 19.19], [6.719, 5.64, 18.119], [9.936, 5.687, 18.07], [4.907, 5.739, 21.844], [5.212, 4.121, 17.937], [6.653, 3.256, 23.603], [5.053, 6.745, 16.784], [3.153, 9.873, 22.141], [4.606, 8.433, 19.486], [3.16, 6.062, 23.66], [6.636, 4.22, 19.953], [8.407, 0.483, 21.852], [10.176, 0.889, 16.783], [6.71, 4.819, 16.072], [2.226, 2.145, 18.079], [3.155, 0.817, 23.663], [10.456, 8.719, 15.38], [1.403, 0.485, 21.854], [4.902, 3.213, 21.648], [6.654, 9.874, 22.14], [5.244, 1.742, 19.108], [6.657, 6.063, 23.659], [3.83, 2.124, 16.328], [8.411, 3.208, 21.65], [8.408, 5.736, 21.848], [8.584, 3.065, 19.517], [2.926, 0.333, 17.398], [4.903, 1.963, 23.233], [4.908, 7.209, 23.238], [10.156, 6.061, 23.664], [10.156, 4.623, 22.136], [4.045, 8.356, 14.53], [1.407, 7.208, 23.243], [6.626, 9.715, 16.516], [6.658, 8.505, 23.612], [3.134, 9.792, 20.121], [4.906, 8.461, 21.656], [6.652, 0.816, 23.661], [1.462, 8.584, 19.567], [5.374, 4.587, 11.678], [3.536, 4.583, 15.842], [3.735, 10.086, 13.917], [5.262, 0.503, 14.408], [2.424, 10.395, 15.528], [8.424, 0.028, 15.006], [9.944, 0.354, 18.481], [7.953, 7.476, 14.348], [3.936, 6.618, 15.383], [4.237, 9.866, 12.12], [5.396, 3.339, 16.148], [1.21, 2.444, 15.264], [1.281, 4.36, 13.261], [6.767, 0.505, 15.297], [4.963, 3.383, 19.68], [9.176, 4.828, 13.69], [6.521, 1.845, 16.475], [1.132, 4.386, 17.717], [2.212, 3.32, 16.457], [5.765, 3.42, 14.241], [8.086, 6.841, 16.937], [10.224, 4.461, 19.938], [7.912, 8.035, 12.574], [4.534, 9.801, 17.946]]}, "run_times": ["melt and quench of 2 cells with the learned potential PET-MAD, 64 runs (168 atoms): 2,241 to 5,120 s each on 4 vCPUs (AMD EPYC, Intel Xeon).", "r²SCAN relaxation, 128 runs (168 atoms): 85 to 1,260 s each on 16 vCPUs (AMD EPYC, Intel Xeon).", "HSE06 single point, 3 runs (168 atoms): 426 to 1,190 s each on 16 vCPUs (AMD EPYC, Intel Xeon)."]}